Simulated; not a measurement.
{"formula": "LaUTiO6", "space_group": "P-31c", "property": "electric field gradients and quadrupole couplings", "method": {"name": "r²SCAN+U (U = 1 eV on uranium and 1.4 eV on Ti)", "program": "dft", "known_error": "In our tests on 74 crystals, none a known magnet or with a U, 83 quadrupole couplings lay typically 10% from the measured ones, but small ones can be far off, and in four salts with nearly degenerate d orbitals Fe's Mössbauer splittings were mostly 1.6 to 3 times too large."}, "notes": ["The gradients are for atoms at rest. Vzz is the tensor's principal value of largest size. A coupling is the size of eQVzz/h, for the isotope's tabulated quadrupole moment Q (Stone, IAEA, INDC(NDS)-0833, 2021).", "Spin–orbit coupling is left out, which can move the gradients at and beside U. In our tests it moved some heavy elements' by next to nothing, and Bi's in Bi₂Se₃ by over half.", "The gradients are those of the magnetic state, whose order, uneven filling of the orbitals or slight distortion can give a site a gradient or an asymmetry that the structure's symmetry forbids. Where it makes a site's atoms differ, the largest is given. An NQR line leaves out the hyperfine field of that order, which would split it.", "The remaining notes are on the crystal's structure and ground state.", "The ground state's moments on uranium are the spins alone, without the orbital moments that spin–orbit coupling brings. The real moments on uranium, and their order, may be quite different, or they may vanish.", "In our tests on UO₂, CeO₂ and CeF₃, the gap in r²SCAN+U was about 1 to 3 eV too narrow (against the measured gaps in Chen and Kaltsoyannis, J. Phys. Chem. C 126, 11426, 2022; Lukens et al., Chemical Science, 2023; and Itoh et al., Journal of Luminescence, 2009).", "With spin–orbit coupling a gap in r²SCAN+U is usually too narrow, so it needn't be nearer the real one than the gap without.", "r²SCAN+U can choose the wrong magnetic order, or give one to a crystal that really has none."], "caution": "The crystal's structure or ground state is in some doubt; see the notes after the results.", "structure": {"cell": {"a": 5.494, "c": 10.098}, "sites": [["La", "2b", 0, 0, 0], ["U", "2c", "1/3", "2/3", 0.25], ["Ti", "2d", "2/3", "1/3", 0.25], ["O", "12i", 0.023, 0.3753, 0.6427]], "relaxed_in": "r²SCAN+U (U = 1 eV on uranium and 1.4 eV on Ti)", "starting_structure": "a calculated one from the Alexandria database"}, "values": {"sites": {"La": {"Vzz_1e21_V_per_m2": -1.88, "asymmetry": 0.0, "Vzz_axis": "along c", "isotope": "139La", "quadrupole_coupling_size_MHz": 9.38, "highest_NQR_line_MHz": 2.01}, "U": {"Vzz_1e21_V_per_m2": null}, "Ti": {"Vzz_1e21_V_per_m2": 1.05, "asymmetry": 0.0, "isotope": "49Ti", "quadrupole_coupling_size_MHz": 6.29, "highest_NQR_line_MHz": 1.35}, "O": {"Vzz_1e21_V_per_m2": 1.69, "asymmetry": 0.76, "isotope": "17O", "quadrupole_coupling_size_MHz": 1.04, "highest_NQR_line_MHz": 0.288}}}, "ground_state": {"method": "r²SCAN+U", "program": "dft", "energy_above_hull_meV_per_atom": 59, "magnetic_order": "ferromagnetic", "kind_of_order_is_decided_in_this_method": false}, "notes_on_the_results": {"notes": ["In 10²¹ V/m², Vzz comes out as +47.3 (asymmetry 0.00) at U. That isn't given as a value, since the f shell may be partly filled, and this calculation can't be relied on for which of its orbitals are filled.", "The remaining notes are on the crystal's structure and ground state.", "The magnetic order is undecided, since the lowest states are too close to rank with confidence.", "The electrons with a U may settle in several states, and this is the lowest that a search found in this cell."]}, "run_times": {"this_property": ["r²SCAN+U single point with electric field gradients (18 atoms, 196 k-points, spin-polarised): 21 s on 16 vCPUs (Intel Xeon)."]}}